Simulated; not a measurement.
{"formula": "Cu2CdSiTeSe3", "space_group": "Cm", "property": "point defect", "of": {"defect": "interstitial H"}, "method": {"name": "r²SCAN supercell at one k-point, searched from several starting structures in PBEsol, corrected for its size, and set against HSE06's band edges", "program": "VASP 6.6.1, with our DFT code for the band edges and the permittivity, and pydefect 0.10.1 for the correction", "known_error": "Hydrogen's levels were 0.07 eV from measured ones on average in eight semiconductors; formation energies were 0.5 eV off for Schottky and Frenkel pairs, nearly all in halides, and a like calculation of neutral oxygen vacancies was 0.8 eV off."}, "notes": ["Charges from +1 to −1 were calculated, in a supercell of 48 atoms whose images lie 10.7 Å apart. There, at one mean-value k-point, away from Γ, VASP relaxed 14 defect structures with PBEsol, and then, with r²SCAN, the best at each charge that the defect held. A relaxation stops, often at its first step in the second functional, once it is predicted to gain under 4 meV more in the first or 8 meV in the second, and that gain is counted. One that runs out of steps may have up to 50 meV left. The size correction (after Kumagai and Oba) uses a static permittivity of 11.2 to 12.0 by axis.", "H₂ is taken as no richer than at 1000 K and 1 bar, and all else is at 0 K.", "Only its likeliest places were calculated, so a lower one may have been missed. Only the nearest neighbours are listed, so longer bonds may be left out.", "The remaining notes are on the crystal's structure and ground state.", "r²SCAN puts Cu's and Ag's filled d levels too high, so such a compound's gap is typically 0.6 to 1.1 eV too narrow, and can close."], "structure": {"cell": {"a": 8.287, "b": 8.237, "c": 6.878, "beta": 126.03}, "sites": [["Cu", "4b", 0, 0.2373, 0], ["Cd", "2a", 0.4943, 0, 0.4776], ["Si", "2a", 0.9767, 0, 0.4798], ["Te", "2a", 0.3524, 0, 0.7599], ["Se", "2a", 0.8913, 0, 0.7448], ["Se", "4b", 0.3576, 0.2779, 0.2237]], "relaxed_in": "r²SCAN", "starting_structure": "a calculated one from the Open Quantum Materials Database"}, "values": {"host_band_gap_eV": 1.37, "stable_charges": [1, -1], "transition_levels": [{"charges": "+1/-1", "above_valence_band_eV": 0.66, "below_conduction_band_eV": 0.71}], "formation_energy_with_fermi_level_at_valence_band_top_eV": {"+1": 1.08, "-1": 2.4}, "formation_energy_with_fermi_level_in_mid_gap_eV": 1.72, "growth_for_these_energies": {"favours_the_defect": "most", "chemical_potentials_from_elements_at_0_K_eV": {"H": -0.71}, "in_equilibrium_with": ["H₂ gas at 1000 K and 1 bar"]}}, "ground_state": {"method": "r²SCAN", "program": "our DFT code", "energy_above_hull_meV_per_atom": 21, "magnetic_order": "none"}, "notes_on_the_results": {"notes": ["Aligned by the mean electrostatic potential, HSE06's valence-band top lies 0.56 eV below r²SCAN's, and its conduction-band bottom 0.12 eV above r²SCAN's, whose gap is 0.69 eV with the supercell's settings. These values leave out spin–orbit coupling, which narrows the ground state's gap by 0.06 eV. Unless it is said below, a deep level stays put while those edges move, so its depth changes by that edge's shift.", "The level (+1/−1) takes more than one electron at once (negative U), and there the charge 0 lies 0.60 eV higher by a hydrogen-like estimate.", "At a charge of +1, it has 1 Se at 1.56 Å and 1 Cu at 1.84 Å. At a charge of −1, it has 1 Si at 1.53 Å."]}, "run_times": {"this_property": ["Our DFT code, r²SCAN single point (8 atoms, 60 k-points): 6 s on 4 vCPUs (AMD EPYC 9R45).", "Our DFT code, HSE06 single point with band energies (8 atoms, 75 k-points, bands at 3 k-points): 87 s on 16 vCPUs (Intel Xeon 6975P-C).", "Our DFT code, r²SCAN single point with band energies (8 atoms, 5×5×5 k-mesh, bands at 4 k-points): 13 s on 4 vCPUs (Intel Xeon 6975P-C).", "Our DFT code, r²SCAN DFPT Γ-point phonons, permittivity and Born charges with their ground state (8 atoms, 200 k-points, further k-points of its own for the field's response): 3.0 min on 16 vCPUs (AMD EPYC).", "pydefect, finite-size charge corrections, 14 runs: 2 to 4 s each on 4 vCPUs (AMD EPYC), summing to 37 s.", "Its runs, timed or not, include those on the perfect crystal, and any on an element, but not those behind its hull of competing phases."]}}